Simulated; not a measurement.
{"formula": "Ba8In8O19", "space_group": "Cm", "property": "electric field gradients and quadrupole couplings", "method": {"name": "r²SCAN", "program": "dft", "known_error": "In our tests on 74 crystals, 83 quadrupole couplings of various elements lay typically 10% from the measured ones, and within 25% four times in five, though small ones can be far off."}, "notes": ["The gradients are for atoms at rest. Vzz is the tensor's principal value of largest size. A coupling is the size of eQVzz/h, for the isotope's tabulated quadrupole moment Q (Stone, IAEA, INDC(NDS)-0833, 2021). A site's number counts its element's sites in the structure's order.", "Spin–orbit coupling is left out, which can move the gradients at and beside In. In our tests it moved some heavy elements' by next to nothing, and Bi's in Bi₂Se₃ by over half.", "The remaining notes are on the crystal's structure and ground state.", "The gap of an oxide of Zn, Cd, In or tetravalent Sn in r²SCAN is often half the real one."], "caution": "Some of these results are doubtful; see the notes after them.", "values": {"sites": {"Ba1": {"Vzz_1e21_V_per_m2": 7.57, "asymmetry": 0.88, "isotope": "137Ba", "quadrupole_coupling_size_MHz": 43.2, "highest_NQR_line_MHz": 24.2}, "Ba2": {"Vzz_1e21_V_per_m2": 6.63, "asymmetry": 0.67, "isotope": "137Ba", "quadrupole_coupling_size_MHz": 37.8, "highest_NQR_line_MHz": 20.3}, "Ba3": {"Vzz_1e21_V_per_m2": 8.07, "asymmetry": 0.28, "isotope": "137Ba", "quadrupole_coupling_size_MHz": 46.1, "highest_NQR_line_MHz": 23.3}, "Ba4": {"Vzz_1e21_V_per_m2": 13.7, "asymmetry": 0.22, "isotope": "137Ba", "quadrupole_coupling_size_MHz": 78.2, "highest_NQR_line_MHz": 39.4}, "In1": {"Vzz_1e21_V_per_m2": -13.1, "asymmetry": 0.62, "Vzz_axis": "along b", "isotope": "115In", "quadrupole_coupling_size_MHz": 244, "highest_NQR_line_MHz": 39.4}, "In2": {"Vzz_1e21_V_per_m2": -12.0, "asymmetry": 0.34, "Vzz_axis": "along b", "isotope": "115In", "quadrupole_coupling_size_MHz": 223, "highest_NQR_line_MHz": 36.9}, "In3": {"Vzz_1e21_V_per_m2": 7.92, "asymmetry": 0.98, "isotope": "115In", "quadrupole_coupling_size_MHz": 148, "highest_NQR_line_MHz": 22.6}, "In4": {"Vzz_1e21_V_per_m2": 12.4, "asymmetry": 0.44, "Vzz_axis": "at 66° to its shortest bond (to O)", "isotope": "115In", "quadrupole_coupling_size_MHz": 232, "highest_NQR_line_MHz": 38.1}, "In5": {"Vzz_1e21_V_per_m2": 12.4, "asymmetry": 0.35, "Vzz_axis": "along b (towards a neighbouring O)", "isotope": "115In", "quadrupole_coupling_size_MHz": 232, "highest_NQR_line_MHz": 38.2}, "In6": {"Vzz_1e21_V_per_m2": 11.2, "asymmetry": 0.3, "Vzz_axis": "along b (towards a neighbouring O)", "isotope": "115In", "quadrupole_coupling_size_MHz": 209, "highest_NQR_line_MHz": 34.5}, "O1": {"Vzz_1e21_V_per_m2": -6.84, "asymmetry": 0.92, "isotope": "17O", "quadrupole_coupling_size_MHz": 4.24, "highest_NQR_line_MHz": 1.13}, "O2": {"Vzz_1e21_V_per_m2": 7.13, "asymmetry": 0.87, "isotope": "17O", "quadrupole_coupling_size_MHz": 4.42, "highest_NQR_line_MHz": 1.19}, "O3": {"Vzz_1e21_V_per_m2": 7.96, "asymmetry": 0.64, "isotope": "17O", "quadrupole_coupling_size_MHz": 4.93, "highest_NQR_line_MHz": 1.38}, "O4": {"Vzz_1e21_V_per_m2": 8.09, "asymmetry": 0.02, "isotope": "17O", "quadrupole_coupling_size_MHz": 5.01, "highest_NQR_line_MHz": 1.5}, "O5": {"Vzz_1e21_V_per_m2": 8.09, "asymmetry": 0.04, "isotope": "17O", "quadrupole_coupling_size_MHz": 5.01, "highest_NQR_line_MHz": 1.5}, "O6": {"Vzz_1e21_V_per_m2": 9.7, "asymmetry": 0.12, "isotope": "17O", "quadrupole_coupling_size_MHz": 6.0, "highest_NQR_line_MHz": 1.8}, "O7": {"Vzz_1e21_V_per_m2": 8.34, "asymmetry": 0.2, "isotope": "17O", "quadrupole_coupling_size_MHz": 5.17, "highest_NQR_line_MHz": 1.54}, "O8": {"Vzz_1e21_V_per_m2": 8.17, "asymmetry": 0.04, "isotope": "17O", "quadrupole_coupling_size_MHz": 5.06, "highest_NQR_line_MHz": 1.52}, "O9": {"Vzz_1e21_V_per_m2": 8.32, "asymmetry": 0.09, "isotope": "17O", "quadrupole_coupling_size_MHz": 5.15, "highest_NQR_line_MHz": 1.54}, "O10": {"Vzz_1e21_V_per_m2": 9.82, "asymmetry": 0.14, "isotope": "17O", "quadrupole_coupling_size_MHz": 6.08, "highest_NQR_line_MHz": 1.82}, "O11": {"Vzz_1e21_V_per_m2": 8.59, "asymmetry": 0.15, "isotope": "17O", "quadrupole_coupling_size_MHz": 5.32, "highest_NQR_line_MHz": 1.59}}}, "structure": {"cell": {"a": 8.632, "b": 16.593, "c": 8.498, "beta": 91.66}, "sites": [["Ba", "4b", 0, 0.1372, 0], ["Ba", "4b", -0.0008, 0.36, 0.5024], ["Ba", "4b", 0.0183, 0.3614, 0.9884], ["Ba", "4b", 0.0235, 0.1454, 0.4871], ["In", "2a", 0.2398, 0, 0.7801], ["In", "2a", 0.3007, 0, 0.2261], ["In", "2a", 0.7503, 0, 0.3308], ["In", "2a", 0.8013, 0, 0.6852], ["In", "4b", 0.2585, 0.2526, 0.2419], ["In", "4b", 0.2576, 0.2527, 0.7441], ["O", "2a", 0.0053, 0, 0.8278], ["O", "2a", 0.365, 0, 0.9926], ["O", "2a", 0.5077, 0, 0.3554], ["O", "4b", 0.0074, 0.2412, 0.7469], ["O", "4b", 0.008, 0.2595, 0.2471], ["O", "4b", 0.2162, 0.1133, 0.2605], ["O", "4b", 0.2198, 0.3883, 0.7602], ["O", "4b", 0.2604, 0.2583, 0.4926], ["O", "4b", 0.2619, 0.243, 0.9933], ["O", "4b", 0.275, 0.1144, 0.702], ["O", "4b", 0.2832, 0.39, 0.2181]], "relaxed_in": "r²SCAN", "starting_structure": "a calculated one from the Materials Project"}, "ground_state": {"method": "r²SCAN", "program": "dft", "energy_above_hull_meV_per_atom": 15, "magnetic_order": "none"}, "notes_on_the_results": {"notes": ["By Löwdin's projections, In1's p orbital along the axis of Vzz holds 0.44 electrons, and the two across it 0.41 each on average; In4's p orbital along the axis of Vzz holds 0.39 electrons, and the two across it 0.50 each on average; In5's p orbital along the axis of Vzz holds 0.40 electrons, and the two across it 0.43 each on average. These counts move charge from anions to cations, so they compare only between sites with like neighbours, and to about 0.03 electron. In our tests an imbalance of under 0.2 electron followed the gradient poorly.", "Where the asymmetry is near 1, Vzz's sign and axis say little."]}, "run_times": {"this_property": ["r²SCAN single point with electric field gradients (35 atoms, 81 k-points): 31 s on 16 vCPUs (AMD EPYC).", "r²SCAN single point (35 atoms, 81 k-points): 54 s on 16 vCPUs (AMD EPYC).", "Together these used 23 vCPU-minutes."]}}